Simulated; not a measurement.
{"formula": "PbFe2(AsO4)2(OH)2", "space_group": "C2/m", "property": "surface energy and band edges", "of": {"face": "(2 0 1)", "termination": "O, with 2 O at 0.32 Å beneath it as cut"}, "method": {"name": "r²SCAN+U (U = 2.5 eV on Fe) on a slab, with HSE06 for the band edges that are marked so", "program": "dft", "known_error": "Magnets with a gap are untested, and on ten faces of other crystals ionisation energies were on average 0.8 eV too low in r²SCAN and 0.4 eV off in HSE06, and up to 1.7 and 1.1 too low. No slab in those tests had a U."}, "notes": ["The slab was started in the crystal's magnetic order, and no other was tried at the face.", "The band edges are the crystal's own, and leave out the face's states in the gap.", "The moments are sizes, for each element's outermost atoms, however deep those lie. Each is within a sphere whose radius is about 0.4 of its atom's shortest bond, so a change in that bond at the face changes the value by that alone.", "With a U, the d or f electrons at a face may have several states, and no other was sought.", "The slab is bare and stoichiometric. A learned potential (PET-OMat) chose its cut and starting positions, from which r²SCAN+U relaxed it, with its middle held. A reconstruction may have been missed.", "The remaining notes are on the crystal's structure and ground state.", "In our tests on oxides, the gap in r²SCAN with a U missed measured ones by 0.5 eV on average, and was about as often too wide as too narrow.", "r²SCAN+U can choose the wrong magnetic order, or give one to a crystal that really has none."], "caution": "Some of these results are doubtful; see the notes after them.", "structure": {"cell": {"a": 9.109, "b": 6.23, "c": 7.624, "beta": 114.01}, "sites": [["Pb", "2a", 0, 0, 0], ["Fe", "4f", 0.25, 0.25, 0.5], ["H", "4i", 0.2156, 0, 0.7383], ["As", "4i", 0.4194, 0, 0.2155], ["O", "4i", 0.1776, 0, 0.5983], ["O", "4i", 0.283, 0, 0.991], ["O", "4i", 0.3121, 0, 0.3591], ["O", "8j", 0.0353, 0.2761, 0.269]], "relaxed_in": "r²SCAN+U (U = 2.5 eV on Fe)", "starting_structure": "a measured one from the Crystallography Open Database", "slab": {"atoms": 204, "thickness_A": 18.4, "surface_cell": {"a": 6.23, "b": 20.7, "gamma": 90.0}}}, "values": {"surface_energy_J_per_m2": 0.49, "ionisation_energy_eV": 7.48, "electron_affinity_eV": 5.19, "ionisation_energy_hse06_eV": 8.13, "electron_affinity_hse06_eV": 4.91, "gap_at_face_eV": 1.96, "empty_surface_states_below_conduction_bottom_eV": 0.33, "tensile_surface_stress_averaged_over_directions_N_per_m": 1.2, "outer_atoms_move_out_from_slab_middle_A": {"O": -0.16}, "moment_within_spheres_of_topmost_atoms_μB": {"Fe": 3.92}, "their_moment_within_spheres_in_the_crystal_μB": {"Fe": 3.99}}, "ground_state": {"method": "r²SCAN+U", "program": "dft", "energy_above_hull_meV_per_atom": 6, "magnetic_order": "antiferromagnetic"}, "notes_on_the_results": {"notes": ["Relaxing moves H atoms by up to 1.4 Å, so the values are of a face that has rearranged, and may no longer end as it was cut.", "The cut breaks 6.2 Fe–O (2.04 Å) and 3.1 Pb–O (2.61 Å) bonds per nm², besides 3.1 Pb–O (3.04 Å) contacts and 3.1 H···O (1.77 Å) hydrogen bonds, for the two new faces together.", "The values leave out spin–orbit coupling, which takes the crystal's gap from 2.29 to 2.27 eV, and can move both band edges."]}, "run_times": {"this_property": ["The learned potential PET-OMat, first guess at the structure, which DFT may not use (34 atoms): 10 s on 4 vCPUs (AMD EPYC).", "The learned potential PET-OMat, screening and relaxations of candidate slabs, 8 runs: from 9 s (at most 96 atoms) to 15 min (at most 200 atoms, 8 faces) on 16 vCPUs (AMD EPYC), summing to 38 min.", "r²SCAN+U relaxation in a fixed cell, 8 runs (spin-polarised, cell with vacuum): from 50 s (68 atoms, 6 k-points, 6 steps) to 9.2 min (170 atoms, 6 k-points, 8 steps) on 16 vCPUs, summing to 32 min.", "r²SCAN+U single point, 18 runs (spin-polarised): from 12 s (34 atoms, 48 k-points) to 9.6 min (170 atoms, 9 k-points, cell with vacuum) on 16 vCPUs, summing to 35 min.", "r²SCAN+U single point (170 atoms, 36 k-points, spin-polarised, cell with vacuum): 20 min on 32 vCPUs (AMD EPYC).", "r²SCAN+U single point with band energies, 5 runs (spin-polarised): from 12 s (34 atoms, 24 k-points, bands at 1 k-point) to 16 min (170 atoms, 8 k-points, bands at 14 k-points, cell with vacuum) on 16 vCPUs, summing to 37 min.", "HSE06 single point with band energies (34 atoms, 24 k-points, bands at 1 k-point, spin-polarised): 67 s on 16 vCPUs (AMD EPYC).", "HSE06 single point, 4 runs (spin-polarised, cell with vacuum): from 2.1 min (102 atoms, 2 k-points) to 7.2 min (136 atoms, 2 k-points) on 16 vCPUs (AMD EPYC), summing to 15 min.", "Together these used 53 vCPU-hours.", "These runs were for 5 cuts of its faces together."]}}